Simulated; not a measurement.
{"formula": "CaW(PO4)2", "space_group": "C2/m", "property": "magnetic ordering temperature, exchange couplings and magnons", "method": {"name": "r²SCAN+U (U = 3 eV on W) fit to collinear orders' energies, with a classical Monte Carlo", "program": "The DFT code and UppASD 6.0.2", "known_error": "On oxides and fluorides with a U it was mostly too low, and came within a quarter of the measured ordering temperature for 7 of 9 in our first test but only 1 of 11 in a second, where it gave 0.1 to 2 times the measured one, and it was far too high for a ferromagnetic iodide."}, "notes": ["These values belong to the calculated collinear order, which may well not be the real one, and another order would have others.", "The couplings are from the energies of collinear orders, with the relaxed crystal held. 10 runs were made, in cells of up to 24 atoms. The k-meshes have 30 to 45 points.", "They are fitted to E = −Σ J e·e over pairs of unit vectors, so a positive J favours parallel spins. There are 5 couplings, out to 8.9 Å, which take in those of longer bonds. The fit has no separate term for 2 bonds within that reach, the shortest at 7.99 Å, so their couplings are either missing or taken in by others. They have as many terms as there are energies, so nothing tests the fit.", "The model leaves out anisotropy, which can hold a collinear order against a small gain.", "The Curie–Weiss temperature is much rougher than an ordering temperature, and can have the wrong sign where couplings compete.", "A coupling's neighbours are the number of such pairs that an atom of its first site has, on average.", "With the same couplings, quantum spins S would have mean-field and Curie–Weiss temperatures (S + 1)/S times as large as these classical ones.", "With a U the couplings and magnons may still be too strong. Classical spins order too low, which can hide that in the temperature.", "The values leave out spin–orbit coupling.", "The remaining notes are on the crystal's structure and ground state.", "The gap in r²SCAN+U may be too narrow, but a U on Mo or W can also open a gap in a crystal that is really a metal.", "The magnetic orders were compared without spin–orbit coupling, which is strong on W, and can change which is lowest.", "r²SCAN+U can choose the wrong magnetic order, or give one to a crystal that really has none."], "caution": "Some of these results are doubtful; see the notes after them.", "values": {"neel_temperature_K": null, "mean_field_temperature_K": null, "curie_weiss_temperature_K": -37, "model_keeps_the_order": false, "magnon_bandwidth_meV": null, "mean_spins_with_what_they_induce_μB": {"W": 2.0}, "chief_couplings": [{"pair": "W–W", "distance_Å": 4.8, "neighbours": 4, "spins": "half opposed", "J_meV": -0.9}, {"pair": "W–W", "distance_Å": 5.32, "neighbours": 2, "spins": "opposed", "J_meV": -2.88}, {"pair": "W–W", "distance_Å": 7.12, "neighbours": 2, "spins": "opposed", "J_meV": -0.06}, {"pair": "W–W", "distance_Å": 8.49, "neighbours": 4, "spins": "half opposed", "J_meV": 0.0}, {"pair": "W–W", "distance_Å": 8.89, "neighbours": 4, "spins": "parallel", "J_meV": 0.0}]}, "structure": {"cell": {"a": 7.986, "b": 5.323, "c": 7.121, "beta": 91.7}, "sites": [["Ca", "2a", 0, 0, 0], ["W", "2c", 0, 0, 0.5], ["P", "4i", 0.3624, 0, 0.731], ["O", "4i", 0.2431, 0, 0.5558], ["O", "4i", 0.2803, 0, 0.917], ["O", "8j", 0.0273, 0.2601, 0.2859]], "relaxed_in": "r²SCAN+U (U = 3 eV on W)", "starting_structure": "a guess, made by putting other elements into a known structure and scaling its cell"}, "ground_state": {"method": "r²SCAN+U", "program": "dft", "energy_above_hull_meV_per_atom": 5, "magnetic_order": "antiferromagnetic"}, "notes_on_the_results": {"notes": ["All of one atom's couplings add up to: W +5.89 meV. In such a sum each counts as positive where it favours this order. In the model, parallel spins lie 7.7 meV per spin above this order, with the structure held.", "Cooled in UppASD, the model ends in a spiral or canted state, 0.14 meV per spin below this order. That gain is 4.5% of the cooled state's energy. In that state the W–W pairs at 4.80 Å that are parallel in this order have a mean cosine of −0.17, and the W–W pairs at 4.80 Å that are opposed in this order have a mean cosine of −0.15.", "In a classical Monte Carlo (UppASD) the cooled state orders at 6.0 K, against 24 K in mean field. Since that state isn't the collinear order that was calculated, neither of its temperatures is given as a value.", "The remaining notes are on the crystal's structure and ground state.", "The lowest calculated mixture of competing phases rests on the fitted energy of W, with which that metal's compounds are usually off by 0.1 eV for each of its atoms, and seldom by over 0.3. Alloys and other metal-rich compounds of W are left out in r²SCAN+U, and one of them might lower the mixture."]}, "run_times": {"this_property": ["r²SCAN+U single point, 8 runs (24 atoms, spin-polarised): from 7 s (36 k-points) to 14 s (45 k-points) on 16 vCPUs (AMD EPYC), summing to 84 s.", "r²SCAN+U single point, 2 runs (24 atoms, 30 k-points, spin-polarised): 17 to 19 s each on 4 vCPUs (AMD EPYC).", "UppASD, classical Heisenberg Monte Carlo temperature scan with the model's ground state (2 spins and 16 couplings per cell, supercells of some thousands of spins): 1.7 min on 16 vCPUs (Intel Xeon).", "Together these used 52 vCPU-minutes."]}}